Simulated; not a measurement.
{"formula": "Ba3SrBr8", "space_group": "I4/mmm", "property": "band gap", "method": {"name": "HSE06, without phonons or spin–orbit coupling, but for the values that name the coupling", "program": "dft"}, "notes": ["Coordinates of k are in the reciprocal axes of the conventional cell."], "values": {"band_gap_eV": 5.56, "gap_type": "direct", "valence_top_at": "zone-boundary point k = (0, 0, 1)", "conduction_bottom_at": "zone-boundary point k = (0, 0, 1)", "least_direct_gap_eV": 5.56, "band_gap_with_spin_orbit_eV": 5.55}, "structure": {"cell": {"a": 7.589, "c": 15.17}, "sites": [["Ba", "2a", 0, 0, 0], ["Ba", "4d", 0, 0.5, 0.25], ["Sr", "2b", 0, 0, 0.5], ["Br", "16m", 0.245, 0.245, 0.3773]], "relaxed_in": "r²SCAN+rVV10", "starting_structure": "a calculated one from the Alexandria database"}, "ground_state": {"method": "r²SCAN+rVV10", "program": "dft", "energy_above_hull_meV_per_atom": 30, "band_gap_eV": 4.8, "magnetic_order": "none"}, "notes_on_the_results": {"notes": ["The valence bands are as high at Γ, to within 0.01 eV.", "The gap with spin–orbit coupling is HSE06's, less the 0.01 eV that the coupling takes from the gap in r²SCAN on this structure."], "on_the_method": {"known_error": "In our tests on ten ionic halides to which it gave 4 to 6 eV, HSE06 was 1.1 to 2.6 eV narrower than the measured band gap."}}, "run_times": {"this_property": ["HSE06 single point with band energies (12 atoms, 16 k-points, bands at 3 k-points): 33 s on 16 vCPUs (Intel Xeon).", "r²SCAN single point, 2 runs (12 atoms): 11 s (3×3×3 k-mesh) and 19 s (5×5×5 k-mesh) on 4 vCPUs (Intel Xeon).", "r²SCAN single point with band energies, 2 runs (12 atoms, 3×3×3 k-mesh): 21 s (bands at 17 k-points) and 54 s (bands at 41 k-points) on 4 vCPUs (Intel Xeon).", "r²SCAN+SOC single point with band energies (12 atoms, 3×3×3 k-mesh, with a search for the band edges over many further k-points): 20 s on 16 vCPUs (Intel Xeon).", "Together these used 21 vCPU-minutes.", "Of these, the runs added for a study of the band edges with spin–orbit coupling (methods run: r²SCAN, r²SCAN+SOC) used 12 vCPU-minutes.", "A calculation may also rest on runs that weren't added for it."]}}